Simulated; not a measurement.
{"about": "The threshold displacement energy is the least kinetic energy that one atom of a crystal has to be given for a defect to be left behind. It decides which ions and electrons damage the crystal in plasma etching, ion implantation and electron microscopy, and it depends strongly on the direction of the kick.", "case": "F, bonded to 2 Al, in AlF3 (α-AlF₃ structure), kicked in one direction (about 3° off the line of one of its bonds, away from that neighbour, 29° from pointing at a bonded neighbour)", "series": ["Displacing F, bonded to 2 Al, in AlF3 (α-AlF₃ structure), as the kick's direction (indexed in hexagonal axes) changes", "Displacing an atom X, bonded to 2 A, in crystals AX3 of the α-AlF₃ structure, with the kick's direction fixed (about 3° off the line of one of its bonds, away from that neighbour, 29° from pointing at a bonded neighbour), as the crystal changes"], "method": "Born–Oppenheimer molecular dynamics in r²SCAN, in VASP (plane waves to 450 eV, the PAW files Al_GW, F_GW_new, the Γ point alone, no spin, and Gaussian smearing of 0.1 eV), in a cell of 176 atoms at the lattice constants of r²SCAN. One atom of the relaxed crystal is given the kick, and our own velocity Verlet integrator moves the atoms on VASP's forces. Friction on the half of the atoms that lie farthest from the kick stands in for the rest of the crystal. A trajectory ends once every atom is back on a site of its own element, though not necessarily its first one, or once the damage has stopped changing. What is left is then relaxed, and counts as damage if an atom is still out of place and the cell lies over 0.5 eV above the perfect one. The kick is raised in strides of 20%, or more while no atom gets far, and the first stride that leaves damage is halved. Where an atom first went over 1.8 bonds and came back, at under two thirds of the threshold, the kicks 9.5% on either side are tried too.", "limits": "The nuclei are classical and start at rest, with no thermal or zero-point motion, which would blur the threshold. The electrons stay in their lowest state without spin, so excited states and doping play no part. The cell as a whole is neutral, though a vacancy and an interstitial in it can take opposite charges. Damage counts as lasting if it's still there at the end, however small the barrier to its healing, so much of it may not survive at room temperature. A stronger kick doesn't always leave more damage, and a narrow window of damage can be missed between the kicks that were tried, or below them.", "tests_of_the_method": "The cell's size, the friction and the rules for ending a trajectory were tested without DFT, on 180 thresholds in eight classical models of Si, diamond, SiC, GaN, CdTe, quartz and MgO, against longer runs in cells of about 4,000 atoms with no friction, and with the damage relaxed in both. Of the thresholds for any damage, 60% were the same and 86% within 20%, but 8% differed by over a factor of 1.5, and those for a vacancy and an interstitial did about as well. In the same models a search in steps of 9.5% found a lower window of damage in a tenth of the cases, a median 30% lower. The PAW files' errors at short range are from two free atoms' energy in r²SCAN, in VASP at 400 eV, less that with all electrons, in PySCF. Of 24 relaxed vacancy–interstitial pairs that were drawn at random (in Al2O3, AlN, GaAs, Ge, MgO, Si3N4, SiC, SiGe, SiO2), and run for 0.5 ps at about 250 K, 24 lasted. ", "lab_check": "In crystals of this sort these thresholds haven't been checked against measurements. In oxides, the same method's least thresholds for O came out 60% and 72% under two measured ones.", "crystal_in_r²SCAN": {"name": "AlF3 (α-AlF₃ structure)", "axes_in_which_directions_are_indexed_Å": {"a": [4.844, 0.0, 0.0], "b": [-2.422, 4.195, 0.0], "c": [0.0, 0.0, 12.475]}, "volume_per_atom_Å³": 10.56, "masses_Da": {"Al": 26.98, "F": 19.0}, "shortest_distance_between_the_supercell's_images_Å": 12.9, "the_struck_atom's_bonds_Å": {"Al": [1.8, 1.8]}, "the_struck_atom's_Bader_charge": -0.86, "mean_Bader_charges": {"Al": 2.58, "F": -0.86}}, "direction": {"name": "about 3° off the line of one of its bonds, away from that neighbour, 29° from pointing at a bonded neighbour", "unit_vector": [-0.238, 0.803, 0.546], "atoms_near_its_line": [{"element": "Al", "ahead_Å": 1.58, "aside_Å": 0.85}, {"element": "F", "ahead_Å": 2.13, "aside_Å": 1.4}, {"element": "F", "ahead_Å": 2.24, "aside_Å": 1.2}, {"element": "F", "ahead_Å": 3.17, "aside_Å": 1.71}, {"element": "Al", "ahead_Å": 4.97, "aside_Å": 1.69}, {"element": "F", "ahead_Å": 4.99, "aside_Å": 0.84}]}, "threshold_displacement_energy_in_r²SCAN": {"for_any_lasting_damage": {"eV": 37.4, "between_eV": [35.7, 39.1]}, "for_a_vacancy_and_an_interstitial": {"eV": 37.4, "between_eV": [35.7, 39.1]}, "about": "Each is the middle of the two kicks that it lies between. The second needs an empty site: one that is left over when as many sites as possible are each given an atom of their own, within 0.8 of their shortest bond, or 0.65 for an atom of another element that has a nearer site. In this open network, an atom with up to four neighbours also fills its first site while it keeps half of them, and has no bond to its own element. And a left-over site with up to four neighbours counts as empty only if the changes in all the atoms' coordination numbers, taken without sign and with 2 more for each bond between anions, add up to more than its own number of neighbours. Otherwise the network is taken to have only switched bonds. The second is usually sought up to three times the first, or 153 eV. The first also counts switched bonds and swapped atoms, if they cost over 0.5 eV. Either counts damage among any of the crystal's elements, and not only the struck one."}, "kicks_tried_in_r²SCAN": [{"kick_eV": 11.9, "outcome": "no damage: the crystal healed", "farthest_move_of_the_struck_atom_Å": 1.38, "most_kinetic_energy_of_another_atom_eV": 3.3, "fs": 110, "steps": 46, "drift_in_energy_as_percent_of_the_kick": 1.2}, {"kick_eV": 14.3, "outcome": "no damage: the crystal healed", "farthest_move_of_the_struck_atom_Å": 1.58, "most_kinetic_energy_of_another_atom_eV": 4.0, "fs": 117, "steps": 51, "drift_in_energy_as_percent_of_the_kick": 1.6}, {"kick_eV": 17.2, "outcome": "no damage: the crystal healed", "farthest_move_of_the_struck_atom_Å": 1.77, "most_kinetic_energy_of_another_atom_eV": 4.7, "fs": 125, "steps": 56, "drift_in_energy_as_percent_of_the_kick": 2.1}, {"kick_eV": 20.6, "outcome": "no damage: the crystal healed", "farthest_move_of_the_struck_atom_Å": 1.91, "most_kinetic_energy_of_another_atom_eV": 5.6, "fs": 133, "steps": 61, "drift_in_energy_as_percent_of_the_kick": 0.2}, {"kick_eV": 24.8, "outcome": "no damage: the crystal healed", "farthest_move_of_the_struck_atom_Å": 2.03, "most_kinetic_energy_of_another_atom_eV": 6.5, "fs": 134, "steps": 64, "drift_in_energy_as_percent_of_the_kick": 0.1}, {"kick_eV": 29.7, "outcome": "no damage: the crystal healed", "farthest_move_of_the_struck_atom_Å": 2.2, "most_kinetic_energy_of_another_atom_eV": 7.7, "fs": 208, "steps": 101, "drift_in_energy_as_percent_of_the_kick": -0.3}, {"kick_eV": 35.7, "outcome": "no damage: the crystal healed, after 6 F atoms had changed places", "farthest_move_of_the_struck_atom_Å": 3.63, "most_kinetic_energy_of_another_atom_eV": 8.9, "fs": 449, "steps": 164, "drift_in_energy_as_percent_of_the_kick": -0.3}, {"kick_eV": 39.1, "outcome": "damage (empty sites: 1 F; atoms between sites or sharing one: 1 F; atoms that are shifted, but keep their neighbours: 1 F)", "farthest_move_of_the_struck_atom_Å": 3.87, "most_kinetic_energy_of_another_atom_eV": 9.5, "stored_energy_eV": 5.36, "fs": 449, "steps": 163, "drift_in_energy_as_percent_of_the_kick": -0.4}, {"kick_eV": 42.8, "outcome": "damage (empty sites: 1 F; atoms between sites or sharing one: 1 F; atoms that are shifted, but keep their neighbours: 1 F)", "farthest_move_of_the_struck_atom_Å": 3.99, "most_kinetic_energy_of_another_atom_eV": 10.1, "stored_energy_eV": 5.53, "fs": 468, "steps": 164, "drift_in_energy_as_percent_of_the_kick": -0.7}], "course_of_the_weakest_damaging_kick_in_r²SCAN": {"kick_eV": 39.1, "columns": ["fs", "the struck atom's distance from its site, Å", "its kinetic energy, eV", "the cell's potential energy, eV"], "rows": [[2.82, 0.55, 34.38, 4.61], [3.97, 0.76, 28.48, 10.01], [6.44, 1.12, 17.88, 14.69], [9.54, 1.45, 14.51, 12.66], [14.05, 1.83, 11.26, 14.14], [20.32, 2.29, 5.36, 18.53], [30.71, 2.58, 0.52, 18.88], [46.53, 2.66, 0.06, 24.74], [67.36, 2.88, 1.24, 27.32], [102.41, 3.77, 0.47, 22.6], [153.81, 3.45, 0.09, 20.29], [227.25, 2.99, 0.02, 18.4], [342.76, 3.44, 0.02, 13.52]], "highest_potential_energy": {"eV": 28.56, "as_percent_of_the_kick": 73, "fs": 59.5, "the_struck_atom's_distance_from_its_site_Å": 2.76}, "most_kinetic_energy_of_another_atom": {"element": "Al", "eV": 9.52, "fs": 8.7}, "closest_approaches_Å": {"Al–Al": 2.67, "Al–F": 1.16, "F–F": 1.49}, "error_of_the_PAW_files_for_two_free_atoms_that_close_as_percent_of_the_kick": {"Al–F": -0.9, "F–F": 0.3}}, "what_it_leaves_in_r²SCAN": {"kick_eV": 39.1, "the_struck_atom_ends": "on another site of its own element, 3.4 Å from its start", "empty_sites": [{"element": "F", "from_the_struck_atom's_site_Å": 0.0}], "atoms_out_of_place": 2, "those_atoms": [{"atom": "another F (number 124)", "moved_Å": 2.21, "nearest_site": "F", "from_that_site_Å": 1.39, "from_the_nearest_empty_site_or_its_periodic_image_Å": 6.85, "neighbours_Å": [["Al", 1.76]]}, {"atom": "another F (number 71)", "moved_Å": 0.84, "nearest_site": "F", "from_that_site_Å": 0.84, "from_the_nearest_empty_site_or_its_periodic_image_Å": 5.15, "neighbours_Å": [["Al", 1.74], ["Al", 1.86]], "note": "It keeps the neighbours that it started with."}], "atoms_that_took_a_like_atom's_site": 2, "stored_energy_eV": 5.36, "stored_as_percent_of_the_kick": 14}, "energies_by_method": {"about": "Single points in VASP, without spin, on the r²SCAN structures from the kick of 39.1 eV, each less the perfect cell's energy in the same method. They show how far the methods agree on the energies behind the threshold, and aren't thresholds themselves.", "potential_energy_of_its_highest_frame": {"r²SCAN": {"eV": 28.56}, "PBEsol": {"eV": 26.8, "percent_over_r²SCAN": -6.2}, "RPBE": {"eV": 27.28, "percent_over_r²SCAN": -4.5}, "HSE06": {"eV": 28.97, "percent_over_r²SCAN": 1.4}, "with_other_settings": {"r²SCAN on four k-points": {"eV": 28.56, "percent_over_r²SCAN": 0.0}}, "the_methods_agree_on_its_sign": true}, "energy_stored_in_the_relaxed_damage": {"r²SCAN": {"eV": 5.36}, "PBEsol": {"eV": 5.17, "percent_over_r²SCAN": -3.6}, "RPBE": {"eV": 5.52, "percent_over_r²SCAN": 3.0}, "HSE06": {"eV": 5.36, "percent_over_r²SCAN": 0.1}, "with_other_settings": {"r²SCAN on four k-points": {"eV": 5.36, "percent_over_r²SCAN": 0.1}}, "the_methods_agree_on_its_sign": true}, "spin": "In r²SCAN, a start from parallel moments on the atoms around the damage finds no lower state with spin."}, "projectiles_from_r²SCAN's_threshold_for_any_damage": {"about": "The least energy with which each could hand a free atom of this element 37.4 eV, in one head-on collision. These aren't a real ion's thresholds: it loses energy on its way in and pushes on several atoms at once, but in a compound can hand on more by way of another element's atom.", "ions_eV": {"H": 195.0, "He": 65.0, "B": 40.5, "F": 37.4, "Ar": 42.8, "As": 57.9, "Xe": 84.7}, "electron_keV": 258.0}, "structures": {"about": "Lengths are in Å, positions are Cartesian, and atoms are counted from 0.", "primitive_cell": {"symbols": ["Al", "Al", "F", "F", "F", "F", "F", "F"], "cell": [[2.422, 1.3984, 4.1584], [-2.422, 1.3984, 4.1584], [0.0, -2.7967, 4.1584]], "positions": [[0.0, 0.0, 6.2376], [0.0, 0.0, 0.0], [-0.4481, -1.3984, 5.198], [1.435, 0.3111, 5.198], [-0.987, 1.0872, 5.198], [0.4481, 1.3984, 7.2772], [-1.435, -0.3111, 7.2772], [0.987, -1.0872, 7.2772]]}, "struck_atom_of_the_primitive_cell": 2, "supercell_in_primitive_vectors": [[0, 3, -2], [-2, 0, 3], [2, 1, 0]], "struck_atom_of_the_supercell": {"number": 2, "starts_at": [-5.292, -4.195, 9.356]}, "supercell_after_the_kick_of_39.1_eV": {"symbols": ["Al", "Al", "F", "F", "F", "F", "F", "F", "Al", "Al", "F", "F", "F", "F", "F", "F", "Al", "Al", "F", "F", "F", "F", "F", "F", "Al", "Al", "F", "F", "F", "F", "F", "F", "Al", "Al", "F", "F", "F", "F", "F", "F", "Al", "Al", "F", "F", "F", "F", "F", "F", "Al", "Al", "F", "F", "F", "F", "F", "F", "Al", "Al", "F", "F", "F", "F", "F", "F", "Al", "Al", "F", "F", "F", "F", "F", "F", "Al", "Al", "F", "F", "F", "F", "F", "F", "Al", "Al", "F", "F", "F", "F", "F", "F", "Al", "Al", "F", "F", "F", "F", "F", "F", "Al", "Al", "F", "F", "F", "F", "F", "F", "Al", "Al", "F", "F", "F", "F", "F", "F", "Al", "Al", "F", "F", "F", "F", "F", "F", "Al", "Al", "F", "F", "F", "F", "F", "F", "Al", "Al", "F", "F", "F", "F", "F", "F", "Al", "Al", "F", "F", "F", "F", "F", "F", "Al", "Al", "F", "F", "F", "F", "F", "F", "Al", "Al", "F", "F", "F", "F", "F", "F", "Al", "Al", "F", "F", "F", "F", "F", "F", "Al", "Al", "F", "F", "F", "F", "F", "F"], "cell": [[-7.2661, 9.7886, 4.1584], [-4.8441, -11.1869, 4.1584], [2.422, 4.1951, 12.4751]], "positions": [[-4.75, -2.57, 10.55], [-4.83, -2.81, 4.18], [-8.23, -2.47, 9.38], [-3.45, -2.51, 9.35], [-5.79, -1.82, 9.34], [-4.25, -1.28, 11.53], [-6.22, -3.13, 11.35], [-3.88, -3.86, 11.36], [-4.86, -5.62, 14.5], [-4.77, -5.84, 8.12], [-5.34, -7.0, 13.45], [-3.42, -5.27, 13.45], [-5.83, -4.54, 13.43], [-4.46, -4.2, 15.49], [-6.3, -5.91, 15.55], [-3.89, -6.8, 15.43], [-7.22, -1.41, 14.57], [-7.27, -1.38, 8.33], [-7.61, -2.82, 13.52], [-5.75, -1.07, 13.55], [-8.18, -0.43, 13.46], [-6.83, 0.04, 15.56], [-8.68, -1.72, 15.57], [-6.26, -2.44, 15.66], [-9.64, 2.8, 14.61], [-9.72, 2.73, 8.38], [-9.89, 1.27, 13.83], [-8.22, 3.13, 13.55], [-10.69, 3.75, 13.43], [-9.27, 4.28, 15.53], [-11.11, 2.53, 15.61], [-8.65, 1.84, 15.75], [-9.69, -0.02, 18.68], [-9.65, 0.04, 12.53], [-10.14, -1.41, 17.65], [-8.23, 0.28, 17.67], [-10.68, 1.06, 17.63], [-9.27, 1.37, 19.69], [-11.13, -0.34, 19.73], [-8.72, -1.1, 19.76], [0.0, 0.01, 6.2], [-0.04, -0.02, -0.08], [-0.46, -1.4, 5.19], [1.44, 0.31, 5.17], [-1.01, 1.08, 5.18], [0.44, 1.41, 7.24], [-1.43, -0.31, 7.27], [0.99, -1.08, 7.25], [-2.41, 1.41, 10.4], [-2.43, 1.39, 4.13], [-2.89, -0.01, 9.38], [-1.0, 1.7, 9.33], [-3.4, 2.49, 9.36], [-1.95, 2.81, 11.42], [-3.82, 1.16, 11.5], [-1.44, 0.3, 11.43], [-2.41, -1.4, 14.6], [-2.41, -1.38, 8.3], [-2.88, -2.77, 13.49], [-0.99, -1.1, 13.53], [-3.36, -0.23, 13.6], [-1.95, -0.04, 15.67], [-3.85, -1.71, 15.6], [-1.44, -2.52, 15.62], [-2.4, -4.6, 18.7], [-2.41, -4.17, 12.48], [-3.07, -5.51, 17.25], [-0.96, -4.07, 17.66], [-3.4, -3.25, 17.58], [-2.13, -2.72, 19.36], [-3.91, -4.5, 19.72], [-1.21, -4.57, 20.14], [-4.85, 5.6, 10.38], [-4.87, 5.58, 4.16], [-5.3, 4.2, 9.35], [-3.42, 5.9, 9.32], [-5.84, 6.68, 9.35], [-4.39, 6.99, 11.41], [-6.27, 5.3, 11.44], [-3.86, 4.5, 11.42], [-4.82, 2.84, 14.6], [-4.84, 2.8, 8.31], [-5.31, 1.45, 13.57], [-3.41, 3.11, 13.52], [-5.81, 3.93, 13.56], [-4.35, 4.22, 15.62], [-6.24, 2.51, 15.64], [-3.85, 1.71, 15.62], [-4.83, 0.0, 18.75], [-4.79, 0.1, 12.58], [-5.18, -1.46, 17.78], [-3.38, 0.3, 17.73], [-5.79, 1.03, 17.66], [-4.42, 1.45, 19.73], [-6.28, -0.32, 19.75], [-3.82, -0.88, 19.98], [-4.86, -2.8, 22.84], [-4.8, -2.85, 16.65], [-5.27, -4.18, 21.81], [-3.37, -2.4, 21.82], [-5.83, -1.73, 21.8], [-4.42, -1.37, 23.84], [-6.27, -3.11, 23.9], [-3.84, -3.87, 23.86], [-7.26, 7.0, 14.55], [-7.27, 7.0, 8.3], [-7.72, 5.61, 13.52], [-5.84, 7.31, 13.49], [-8.27, 8.09, 13.52], [-6.82, 8.38, 15.6], [-8.72, 6.72, 15.58], [-6.28, 5.9, 15.6], [-7.26, 4.21, 18.71], [-7.24, 4.21, 12.5], [-7.62, 2.78, 17.73], [-5.82, 4.52, 17.68], [-8.24, 5.29, 17.64], [-6.81, 5.6, 19.74], [-8.72, 3.86, 19.65], [-6.26, 3.16, 19.79], [-7.31, 1.46, 22.83], [-7.22, 1.4, 16.67], [-7.68, -0.02, 21.85], [-8.21, 2.41, 21.62], [-9.49, 3.51, 23.35], [-6.93, 2.91, 23.82], [-8.7, 1.04, 23.88], [-6.26, 0.42, 23.92], [-0.01, 2.79, 14.53], [0.0, 2.79, 8.29], [-0.47, 1.39, 13.5], [1.4, 3.1, 13.46], [-1.01, 3.88, 13.5], [0.31, 4.16, 15.61], [-1.45, 2.42, 15.58], [0.98, 1.7, 15.57], [0.01, -0.02, 18.74], [0.0, -0.01, 12.48], [-0.45, -1.44, 17.74], [1.42, 0.32, 17.68], [-0.99, 1.07, 17.73], [0.45, 1.39, 19.78], [-1.42, -0.3, 19.88], [1.0, -1.09, 19.78], [-2.44, 6.99, 14.55], [-2.43, 6.99, 8.29], [-2.89, 5.59, 13.51], [-1.01, 7.27, 13.51], [-3.42, 8.07, 13.5], [-2.0, 8.39, 15.58], [-3.88, 6.7, 15.59], [-1.49, 5.91, 15.61], [-2.42, 4.21, 18.72], [-2.42, 4.2, 12.46], [-2.86, 2.8, 17.68], [-0.99, 4.53, 17.7], [-3.41, 5.3, 17.7], [-1.96, 5.6, 19.77], [-3.83, 3.89, 19.79], [-1.43, 3.11, 19.76], [-4.87, 8.38, 18.74], [-4.84, 8.39, 12.45], [-5.31, 7.0, 17.69], [-3.43, 8.7, 17.69], [-5.85, 9.47, 17.7], [-4.41, 9.77, 19.78], [-6.29, 8.05, 19.81], [-3.86, 7.29, 19.76], [-4.79, 5.6, 22.91], [-4.84, 5.62, 16.65], [-5.21, 4.18, 21.9], [-3.38, 5.91, 21.85], [-5.84, 6.63, 21.88], [-4.32, 7.02, 23.93], [-6.11, 5.29, 24.03], [-3.75, 4.51, 23.93]]}}, "run_times": ["r²SCAN relaxation of the crystal's own cell in VASP (8 atoms): 369 s on 16 vCPUs (Intel Xeon).", "r²SCAN relaxation in VASP (176 atoms): 437 s on 32 vCPUs (Intel Xeon).", "a leg of a r²SCAN trajectory in VASP, 20 runs (176 atoms): 321 to 3,712 s each on 32 vCPUs (AMD EPYC, Intel Xeon).", "r²SCAN relaxation after a trajectory, in VASP, 2 runs (176 atoms): 720 to 870 s each on 32 vCPUs (AMD EPYC, Intel Xeon).", "single points in VASP (r²SCAN, PBEsol, RPBE), 3 runs (176 atoms): 272 to 412 s each on 32 vCPUs (AMD EPYC, Intel Xeon).", "single point in VASP (r²SCAN), 4 runs (176 atoms): 312 to 662 s each on 32 vCPUs (AMD EPYC, Intel Xeon).", "single points in VASP (r²SCAN, HSE06), 3 runs (176 atoms): 1,287 to 1,565 s each on 32 vCPUs (AMD EPYC, Intel Xeon).", "r²SCAN single point in VASP, with Bader's charges by critic2 (176 atoms): 209 s on 32 vCPUs (AMD EPYC)."]}